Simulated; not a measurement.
{"formula": "PdSnS4", "space_group": "C2/m", "property": "electric field gradients and quadrupole couplings", "method": {"name": "r²SCAN+rVV10", "program": "dft", "known_error": "In our tests on 74 crystals, 83 quadrupole couplings of various elements lay typically 10% from the measured ones, and within 25% four times in five, though small ones can be far off."}, "notes": ["The gradients are for atoms at rest. Vzz is the tensor's principal value of largest size. A coupling is the size of eQVzz/h, for the isotope's tabulated quadrupole moment Q (Stone, IAEA, INDC(NDS)-0833, 2021). A site's number counts its element's sites in the structure's order.", "Spin–orbit coupling is left out, which can move the gradients at and beside Sn. In our tests it moved some heavy elements' by next to nothing, and Bi's in Bi₂Se₃ by over half."], "caution": "Some of these results are doubtful; see the notes after them.", "structure": {"cell": {"a": 11.286, "b": 3.605, "c": 6.189, "beta": 100.65}, "sites": [["Pd", "2a", 0, 0, 0], ["Sn", "2d", 0, 0.5, 0.5], ["S", "4i", 0.1268, 0, 0.3572], ["S", "4i", 0.3819, 0, 0.1071]], "relaxed_in": "r²SCAN+rVV10", "starting_structure": "a calculated one from the Alexandria database"}, "values": {"sites": {"Pd": {"Vzz_1e21_V_per_m2": null}, "Sn": {"Vzz_1e21_V_per_m2": 3.65, "asymmetry": 0.95}, "S1": {"Vzz_1e21_V_per_m2": 6.86, "asymmetry": 0.53, "Vzz_axis": "at 13° to its shortest bond (to Pd)", "isotope": "33S", "quadrupole_coupling_size_MHz": 11.5, "highest_NQR_line_MHz": 6.02}, "S2": {"Vzz_1e21_V_per_m2": -7.4, "asymmetry": 0.09, "Vzz_axis": "at 77° to its shortest bond (to Pd)", "isotope": "33S", "quadrupole_coupling_size_MHz": 12.4, "highest_NQR_line_MHz": 6.22}}}, "ground_state": {"method": "r²SCAN+rVV10", "program": "dft", "energy_above_hull_meV_per_atom": 37, "magnetic_order": "none"}, "notes_on_the_results": {"notes": ["In 10²¹ V/m², Vzz comes out as −0.78 (asymmetry 0.50) at Pd. That isn't given as a value, since it's what is left of large parts that cancel, on which our codes have disagreed.", "By Löwdin's projections, S1's p orbital along the axis of Vzz holds 1.42 electrons, and the two across it 1.54 each on average; S2's p orbital along the axis of Vzz holds 1.57 electrons, and the two across it 1.43 each on average. These counts move charge from anions to cations, so they compare only between sites with like neighbours, and to about 0.03 electron. In our tests an imbalance of under 0.2 electron followed the gradient poorly.", "Where the asymmetry is near 1, Vzz's sign and axis say little.", "The remaining notes are on the crystal's structure and ground state.", "At its size, the gap in r²SCAN+rVV10 is typically 20 to 40% too narrow, by our tests, and can be under half the real one."]}, "run_times": {"this_property": ["r²SCAN+rVV10 single point with electric field gradients (6 atoms, 300 k-points): 12 s on 4 vCPUs (AMD EPYC).", "r²SCAN+rVV10 single point (6 atoms, 300 k-points): 16 s on 4 vCPUs (AMD EPYC).", "Together these used 1.9 vCPU-minutes."]}}